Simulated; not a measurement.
{"formula": "PdGeSe", "space_group": "Pca2_1", "property": "relaxed structure and formation energy", "method": {"name": "r²SCAN", "program": "dft", "known_error": "On compounds other than oxides and halides in our tests, it missed measured formation enthalpies by 0.06 eV per atom and volumes by 1.6% on average. Its competing phases and elements may have used any of our builds. Put on one zero, their energies agreed within 0.13 meV per atom in nine of ten, but about one magnetic run in fifty ended in another state."}, "notes": ["A learned potential took the relaxation's first steps, and DFT finished it. No distortion of lower symmetry was looked for, except any that an order of spins or orbitals brings, so the crystal may be unstable against one.", "The hull is built from a list of measured and predicted phases of these elements, in the same method. Most of those were relaxed by a learned potential and then loosely by DFT, which in a few left the potential's cell as it was.", "In our tests the cohesive energies of 22 transition metals missed by 0.4 eV per atom on average, and a compound carries its elements' errors in proportion."], "caution": "Some of these results are doubtful; see the notes after them.", "structure": {"cell": {"a": 6.067, "b": 6.141, "c": 6.035}, "sites": [["Pd", "4a", 0.0099, 0.2407, 0], ["Ge", "4a", 0.1146, 0.1265, 0.3819], ["Se", "4a", 0.1183, 0.638, 0.1127]], "relaxed_in": "r²SCAN", "before_relaxation": {"source": "a calculated one, made by putting other elements into a structure from the Materials Project or the Crystallography Open Database and relaxing it with the learned potential PET-OMat", "space_group": "Pca2_1", "cell": {"a": 6.119, "b": 6.167, "c": 6.1}, "sites": [["Pd", "4a", 0.0085, 0.2425, 0], ["Ge", "4a", 0.1157, 0.1265, 0.3808], ["Se", "4a", 0.1198, 0.6378, 0.115]]}}, "values": {"formation_energy_eV_per_atom": -0.436, "energy_above_hull_meV_per_atom": 5, "cohesive_energy_eV_per_atom": 3.94, "band_gap_eV": 0.0, "states_at_fermi_level_per_eV_per_atom": 0.019, "unenhanced_sommerfeld_coefficient_mJ_per_K2_per_mol_of_atoms": 0.05, "density_g_per_cm3": 7.62, "volume_Å3_per_atom": 18.74, "magnetic_order": "none", "dimensions_of_bonding": 3, "is_polar": true, "nearest_neighbours_Å": {"Ge–Se": 2.46, "Pd–Ge": 2.48}, "neighbours": {"Pd": "3 Ge (1 at 2.48 and 2 at 2.49 Å) and 3 Se (1 at 2.57, 1 at 2.58 and 1 at 2.62 Å)", "Ge": "1 Se at 2.46 Å and 3 Pd (1 at 2.48 and 2 at 2.49 Å) [1 more Se at 3.41 Å]", "Se": "1 Ge at 2.46 Å and 3 Pd (1 at 2.57, 1 at 2.58 and 1 at 2.62 Å) [SeGePd₃ tetrahedron, angles 100 to 116°]"}, "shortest_distances_of_other_pairs_Å": {"Ge–Ge": 3.41}, "lowest_mixture_of_other_formulas": [{"formula": "Pd2Ge", "space_group": "P-62m", "share_of_atoms": 0.5, "formation_energy_eV_per_atom": -0.522, "structure_is_from": "the Materials Project"}, {"formula": "GeSe2", "space_group": "P2_1/c", "share_of_atoms": 0.5, "formation_energy_eV_per_atom": -0.317, "structure_is_from": "the Materials Project"}], "energy_above_that_mixture_meV_per_atom": -16}, "notes_on_the_results": {"notes": ["The states at the Fermi level are averaged over about 0.1 eV. The mesh of k-points doesn't resolve so few, so they and the Sommerfeld coefficient are only rough.", "Through its 3 Se, Pd shares corners with 6 Pd (Pd–Se–Pd 115 to 116°). That count leaves out Ge.", "The formation energy is relative to fcc Pd (ferromagnetic in r²SCAN, unlike the real metal; the moments lower that metal by about 10 meV per Pd atom), diamond Ge and trigonal Se.", "The crystal lies 5 meV per atom above another structure of this formula, one built by analogy in space group Pbca. That structure has a formation energy of −0.441 eV per atom and 19.0 Å³ per atom, and is listed with 24 atoms in its primitive cell. On its own mesh of k-points, that structure's gap is 0.2 eV in r²SCAN (a full calculation, which looks between those k-points, may find it up to 1 eV narrower, or closed).", "The relaxed crystal is itself among the listed phases, one built by analogy with a form of PtGeSe.", "No moments survive from a start with parallel spins.", "It has no gap, as the valence and conduction bands overlap, by at least 0.07 eV.", "Its bands, in r²SCAN, touch or overlap only slightly, and that functional can close a real gap."]}, "run_times": {"relaxation_and_ground_state": ["r²SCAN single point, 5 runs (12 atoms): from 7 s (54 k-points, light settings) to 45 s (6×6×6 k-mesh) on 4 vCPUs, summing to 2.2 min.", "r²SCAN relaxation (12 atoms, 96 k-points, 5 steps): 36 s on 4 vCPUs (Intel Xeon 6975P-C).", "r²SCAN single point with band energies, 3 runs (12 atoms, 96 k-points): from 18 s (bands at 35 k-points) to 58 s (bands at 128 k-points) on 4 vCPUs, summing to 1.7 min.", "r²SCAN single point with band energies (12 atoms, 96 k-points, bands at 562 k-points): 5 s on one H100 GPU.", "Together these used 18 vCPU-minutes and 5 s of an H100."]}}